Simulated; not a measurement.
{"formula": "Mg2IrZn3", "space_group": "R-3m", "property": "plasma frequency and Fermi velocity", "method": {"name": "r²SCAN", "program": "The DFT code and BoltzTraP2 26.3.1", "known_error": "In our tests on 28 metals, its plasma frequencies missed the measured ones by 13% in the median and were mostly too high, most of all in the magnets Fe and FeSn, at 1.7 and 2.6 times the measured."}, "notes": ["BoltzTraP2 interpolated the bands from 580 irreducible k-points. The sums over the Fermi surface are at 300 K, without spin–orbit coupling. The plasma frequency is Drude's, unscreened. All electrons are taken to have one mean free path λ, which isn't calculated. Correlations that make electrons heavier are left out."], "values": {"plasma_frequency_eV": 4.48, "rms_fermi_velocity_1e5_m_per_s": 5.86, "resistivity_times_mean_free_path_1e-16_ohm_m2": 15.4, "lowest_plasma_frequency_eV": 4.36, "highest_plasma_frequency_eV": 4.7, "resistivity_times_mean_free_path_along_best_axis_1e-16_ohm_m2": 13.6, "resistivity_times_mean_free_path_along_worst_axis_1e-16_ohm_m2": 16.6}, "structure": {"cell": {"a": 5.054, "c": 12.712}, "sites": [["Mg", "6c", 0, 0, 0.3669], ["Ir", "3a", 0, 0, 0], ["Zn", "9d", 0.5, 0, 0.5]], "relaxed_in": "r²SCAN", "starting_structure": "a calculated one from the Alexandria database"}, "ground_state": {"method": "r²SCAN", "program": "dft", "energy_above_hull_meV_per_atom": 0, "magnetic_order": "none"}, "notes_on_the_results": {"notes": ["The plasma frequency is 4.36 eV in the ab plane and 4.70 along c, with a root mean square of 4.48. On their own k-mesh, these sums have 0.35 states per eV and atom at the Fermi level.", "The resistivity times λ is 16.6 × 10⁻¹⁶ Ω m² in the ab plane and 13.6 along c, with a harmonic mean of 15.4."]}, "run_times": {"this_property": ["r²SCAN single point with band energies, 4 runs (6 atoms, 8×8×8 k-mesh): from 10 s (bands at 85 k-points) to 21 s (bands at 320 k-points) on 4 vCPUs (AMD EPYC), summing to 65 s.", "r²SCAN single point with band energies (6 atoms, 8×8×8 k-mesh, bands at 580 k-points): 11 s on 16 vCPUs (AMD EPYC).", "BoltzTraP2, band interpolation and Boltzmann transport, 3 runs (6 atoms, 4 bands): from 11 s (85 irreducible k-points) to 11 s (580 irreducible k-points) on 4 vCPUs (AMD EPYC), summing to 33 s.", "Together these used 9.5 vCPU-minutes."]}}